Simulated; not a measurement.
{"formula": "BiSnSe", "space_group": "P3m1", "property": "electric field gradients and quadrupole couplings", "method": {"name": "r²SCAN+rVV10", "program": "dft", "known_error": "In our tests on 74 crystals, 83 quadrupole couplings of various elements lay typically 10% from the measured ones, and within 25% four times in five, though small ones can be far off."}, "notes": ["The gradients are for atoms at rest. Vzz is the tensor's principal value of largest size. A coupling is the size of eQVzz/h, for the isotope's tabulated quadrupole moment Q (Stone, IAEA, INDC(NDS)-0833, 2021, and for Bi arXiv:2503.19488). A site's number counts its element's sites in the structure's order. The gradients are calculated with harder PAW data than usual, which can change the gradients at elements other than Bi by about a tenth.", "Spin–orbit coupling is left out, which can move the gradients at and beside Bi and Sn. In our tests it moved some heavy elements' by next to nothing, and Bi's in Bi₂Se₃ by over half.", "The remaining notes are on the crystal's structure and ground state.", "Without spin–orbit coupling, the gap in r²SCAN+rVV10 of a compound of Pb, Bi or Po can be far wider than the real one, as it is in PbTe and Bi₂Te₃.", "With spin–orbit coupling a gap in r²SCAN+rVV10 is usually too narrow, so it needn't be nearer the real one than the gap without."], "structure": {"cell": {"a": 4.313, "c": 11.232}, "sites": [["Bi", "1a", 0, 0, 0], ["Bi", "1b", "1/3", "2/3", 0.1532], ["Sn", "1a", 0, 0, 0.486], ["Sn", "1c", "2/3", "1/3", 0.7963], ["Se", "1b", "1/3", "2/3", 0.6747], ["Se", "1c", "2/3", "1/3", 0.3633]], "relaxed_in": "r²SCAN+rVV10", "starting_structure": "a calculated one from the Alexandria database"}, "values": {"sites": {"Bi1": {"Vzz_1e21_V_per_m2": -1.64, "asymmetry": 0.0, "Vzz_axis": "along c", "isotope": "209Bi", "quadrupole_coupling_size_MHz": 16.7, "highest_NQR_line_MHz": 2.79}, "Bi2": {"Vzz_1e21_V_per_m2": 3.82, "asymmetry": 0.0, "Vzz_axis": "along c", "isotope": "209Bi", "quadrupole_coupling_size_MHz": 39.0, "highest_NQR_line_MHz": 6.5}, "Sn1": {"Vzz_1e21_V_per_m2": -2.21, "asymmetry": 0.0}, "Sn2": {"Vzz_1e21_V_per_m2": -5.76, "asymmetry": 0.0}, "Se1": {"Vzz_1e21_V_per_m2": -7.46, "asymmetry": 0.0}, "Se2": {"Vzz_1e21_V_per_m2": -5.39, "asymmetry": 0.0}}}, "ground_state": {"method": "r²SCAN+rVV10", "program": "dft", "energy_above_hull_meV_per_atom": 58, "magnetic_order": "none"}, "notes_on_the_results": {"notes": ["By Löwdin's projections, Bi1's p orbital along the axis of Vzz holds 1.10 electrons, and the two across it 1.08 each on average; Bi2's p orbital along the axis of Vzz holds 0.98 electrons, and the two across it 0.96 each on average. These counts move charge from anions to cations, so they compare only between sites with like neighbours, and to about 0.03 electron. In our tests an imbalance of under 0.2 electron followed the gradient poorly.", "The remaining notes are on the crystal's structure and ground state.", "Spin–orbit coupling takes the ground state's density of states at the Fermi level from 0.00 to 0.05 per eV per atom."]}, "run_times": {"this_property": ["r²SCAN+rVV10 single point with electric field gradients (6 atoms, 243 k-points, 800 eV cutoff): 49 s on 4 vCPUs (AMD EPYC).", "r²SCAN+rVV10 single point (6 atoms, 243 k-points): 21 s on 4 vCPUs (AMD EPYC).", "Together these used 4.7 vCPU-minutes."]}}